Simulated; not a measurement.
{"formula": "Li2ScGaBr6", "space_group": "R3", "property": "spin–orbit splittings at the band edges", "method": {"name": "r²SCAN with spin–orbit coupling", "program": "dft", "known_error": "In our tests on 11 semiconductors with no atom heavier than tellurium, r²SCAN's split-off energies were typically 5% under the measured ones (in Carrier and Wei, arXiv:cond-mat/0403409), while its gaps are usually too narrow, and its spin splittings have had only one test against measurement (Sakano et al., arXiv:1205.3005)."}, "notes": ["The bands, and so the gap, were made self-consistent with spin–orbit coupling, with no atom moved.", "Coordinates of k are in the reciprocal axes of the conventional cell.", "The remaining notes are on the crystal's structure and ground state.", "The gap of a halide in r²SCAN+rVV10 is typically 25 to 35% too narrow, by our tests."], "structure": {"cell": {"a": 6.909, "c": 19.184}, "sites": [["Li", "3a", 0, 0, 0], ["Li", "3a", 0, 0, 0.4867], ["Sc", "3a", 0, 0, 0.6751], ["Ga", "3a", 0, 0, 0.1905], ["Br", "9b", 0.0079, 0.3386, 0.4138], ["Br", "9b", 0.0116, 0.6196, 0.255]], "relaxed_in": "r²SCAN+rVV10", "starting_structure": "a calculated one from the Alexandria database"}, "values": {"r²SCAN_gap_without_the_coupling_eV": 2.46, "r²SCAN_gap_with_the_coupling_eV": 2.44, "valence_top_at": "near k = (0.06, 0, 1.47)", "conduction_bottom_at": "near k = (0.54, −0.08, 0.31)", "valence_spin_splitting_meV": 11, "valence_spin_splitting_coefficient_α_eV_Å": 0.1, "conduction_spin_splitting_meV": 8, "conduction_spin_splitting_coefficient_α_eV_Å": 0.06}, "ground_state": {"method": "r²SCAN+rVV10", "program": "dft", "energy_above_hull_meV_per_atom": 67, "magnetic_order": "none"}, "notes_on_the_results": {"notes": ["Without the coupling, the conduction edge at the zone-boundary point k = (0.5, 0, 0.5) has three levels within 218 meV. With it, the second pair of levels there lies 105 meV higher than the first, and the third 220 meV higher. The closest fit to one threefold level has a split-off energy of 30 meV. That doesn't count as a value, since unrelated levels can fit so small an energy by chance.", "Without the coupling, the valence edge isn't a threefold level that lies clear of the other bands, so it gets no split-off energy.", "Spins at the valence edge: the band's two branches lie 11 meV apart. The edge lies 0.059 Å⁻¹ from the zone-boundary point k = (0, 0, 1.5), where time reversal makes them meet, and 1.9 meV higher than the band there. Near that point they part by 2αk, with a linear coefficient α of 0.10 eV Å across [0 0 1] and next to nothing along it. The spins circle round the point at right angles to k, in Rashba's pattern. Their component along any one axis makes up at most 50% of their squared length, with each direction of k weighted by its splitting squared. Rashba's pattern makes up 95% of the spins' squared length, with the same weights.", "Spins at the conduction edge: the band's two branches lie 8.3 meV apart. The edge lies 0.098 Å⁻¹ from the zone-boundary point k = (0.5, 0, 0.5), where time reversal makes them meet, and 4.2 meV lower than the band there. Near that point they part by 2αk, with a linear coefficient α of 0.06 eV Å along [3 0 −2], under 0.05 roughly along [2 3 0], and next to nothing at right angles to both. The spins mix Rashba's pattern with a radial one. Their component along any one axis makes up at most 70% of their squared length, with each direction of k weighted by its splitting squared. Rashba's pattern makes up 36% of the spins' squared length, with the same weights."]}, "run_times": {"this_property": ["r²SCAN single point, 2 runs (10 atoms): 9 s (50 k-points) and 21 s (196 k-points) on 4 vCPUs (Intel Xeon).", "r²SCAN single point with band energies, 3 runs (10 atoms, 50 k-points): from 15 s (bands at 15 k-points) to 23 s (bands at 47 k-points) on 4 vCPUs (Intel Xeon), summing to 61 s.", "r²SCAN+SOC single point with band energies (10 atoms, 50 k-points, with a search for the band edges over many further k-points): 28 s on 16 vCPUs (Intel Xeon).", "Together these used 14 vCPU-minutes."]}}